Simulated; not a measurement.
{"fragment": "HF", "formula": "HF", "face": "Ir(111)", "about": "Part of a network of reactions for the thermal atomic layer deposition of Ir on itself. The slab was cut from the crystal at rev-vdW-DF2's lattice (a = 3.859 Å), and is 11.1 Å thick, with its lowest 67% of atoms held. In rev-vdW-DF2's tests of this slab with Cl, CO and an adatom, a finer k-mesh than the energies' moved an energy of adsorption by up to 0.02 eV (1.0%), a wider cell (where the site was the same) by 0.05 eV (2.3%), and more held layers by 0.06 eV (2.9%), where the percentages are of those energies' mean size.", "method": "Plane-wave PAW DFT. rev-vdW-DF2 made the structures and vibrations, from starts that learned potentials proposed, and r²SCAN+rVV10, optB88-vdW and RPBE are single points on those structures. optB88-vdW is close kin to rev-vdW-DF2, so their agreement shows little, and RPBE has no dispersion, so it binds large fragments too weakly. A star marks what is adsorbed. Each fragment is alone in its cell on a clean face, where a film that grows is crowded and rough. Energies are electronic, with no zero-point energy unless they say so. The slab is Ir96, with its lowest 64 atoms held, in a cell of 1.03 nm² by 27.5 Å, with a dipole correction. Its k-mesh is 2×2 shifted for structures and 3×3 shifted for energies, which are extrapolated from a Gaussian smearing of 0.2 eV. Each energy had a search for lower electronic states. rev-vdW-DF2's also tested for a magnet, and the other methods have spin only where it found one. Free molecules and solids were relaxed in rev-vdW-DF2 too, in cells and meshes of their own, and each method has one cutoff for them and the slab. Atoms count as bonded within 1.22 times the sum of their covalent radii plus 0.1 Å, and hollows of different stacking aren't told apart. Wavenumbers are with the slab held still, so by the reduced mass the stretch of a bond to one of its atoms is too low, by up to about half where that atom is much the lighter.", "search": "The learned potential PET-MAD relaxed 32 starts, which were made by docking it at random sites. It then tried 16 changes to the lowest. Another learned potential relaxed 48 more starts. DFT relaxed 4 of the proposed structures.", "known_errors": ["Against 9 binding energies of H, O and small molecules on Ru, Rh and Ir, derived from measurements, the mean absolute error was 0.33 eV (29% of the mean size) in rev-vdW-DF2, 0.49 (43%) in r²SCAN+rVV10, 0.33 (29%) in optB88-vdW and 0.29 (25%) in RPBE. In rev-vdW-DF2, all of them were too strong. RPBE's error is mostly that of NH₃ and two alkanes, which it binds too weakly or not at all. In rev-vdW-DF2, 7 differences between them of over 0.2 eV (0.61 on average) were 25% off, and 100% had the right sign. So rev-vdW-DF2 missed our pass mark (0.2 eV and 25%, with differences under 50% off and 85% right in sign). Trends between faces are barely tested. No measured case had a halogen, a precursor or a large ligand, or was on Mo or a compound.", "A random 75 early fragments were searched again, about three times as hard and from another seed. In rev-vdW-DF2 that found a state over 0.1 eV lower (3% of a mean formation energy) in 6 of them, by at most 0.8 eV. The larger ones among them had had about 50 to 65 starts on PET-MAD, where later ones have 112."], "adsorption_energy_eV": {"reaction": "HF(g) → HF*", "rev-vdW-DF2": -0.17, "r²SCAN+rVV10": -0.22, "optB88-vdW": -0.19, "RPBE": -0.03, "range": "0.19 eV, 125% of their mean size (0.05 eV without RPBE)", "signs": "too near zero to tell"}, "desorption": {"about": "Whole, by detailed balance with an ideal gas, assuming that every collision sticks with no barrier, on 15 sites a nm². It may react sooner. The adsorbate's atoms vibrate harmonically on a rigid slab, with imaginary modes and those under 50 cm⁻¹ raised to that, which understates the entropy of what is loosely bound.", "°C": [200, 300, 400], "rev-vdW-DF2_zero_point_change_on_adsorbing_eV": 0.02, "free_energy_of_adsorption_at_10_Pa_eV": {"rev-vdW-DF2": [0.72, 0.89, 1.07], "r²SCAN+rVV10": [0.66, 0.84, 1.01], "optB88-vdW": [0.7, 0.87, 1.05]}, "log10_rate_constant_per_s": {"rev-vdW-DF2": [11.9, 12.1, 12.2], "r²SCAN+rVV10": [11.3, 11.6, 11.7], "optB88-vdW": [11.7, 11.9, 12.0], "range": [0.6, 0.5, 0.5]}, "unbound_at_this_structure_or_too_weakly_bound_for_a_rate_in": ["RPBE"]}, "in_rev-vdW-DF2": {"bonded": "no bond to the slab", "bonds_to_the_slab_Å": "none, and the nearest contact is 2.78 Å", "own_bonds_Å": {"F1–H2": 0.95}, "bader_charge_e": -0.07, "bader_charges_e": {"F1": -0.71, "H2": 0.64}, "work_function_eV": {"clean": 5.75, "with_it": 6.37}, "largest_move_of_a_slab_atom_Å": 0.0, "wavenumbers_cm-1": "23 24 88 198 204 3611", "structure_Å": "F1 0.00 0.00 3.24; H2 -0.03 0.02 2.30"}, "run_times": ["a search for a fragment's poses with the learned potential PET-MAD (98 atoms): 159 s on 16 vCPUs (AMD EPYC).", "relaxations with a learned potential, and not DFT (98 atoms): 10 s on one shared H100.", "rev-vdW-DF2 relaxation of a slab, 5 runs (96 to 98 atoms): 58 to 169 s each on 16 vCPUs (AMD EPYC, Intel Xeon).", "rev-vdW-DF2 single point on a slab, with a search for lower electronic states, 3 runs (96 to 98 atoms): 30 to 516 s each on 16 vCPUs (AMD EPYC).", "r²SCAN+rVV10 single point on a slab, with a search for lower electronic states, 2 runs (96 to 98 atoms): 206 to 208 s each on 16 vCPUs (AMD EPYC).", "optB88-vdW single point on a slab, with a search for lower electronic states, 2 runs (96 to 98 atoms): 52 to 81 s each on 16 vCPUs (AMD EPYC).", "RPBE single point on a slab, with a search for lower electronic states, 2 runs (96 to 98 atoms): 39 to 66 s each on 16 vCPUs (AMD EPYC).", "rev-vdW-DF2 force constants of an adsorbate by finite differences in the DFT code (98 atoms): 219 s on 16 vCPUs (AMD EPYC)."]}